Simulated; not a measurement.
{"formula": "NaSbS2", "space_group": "C2/c", "property": "electric field gradients and quadrupole couplings", "method": {"name": "r²SCAN", "program": "dft", "known_error": "In our tests on 74 crystals, 83 quadrupole couplings of various elements lay typically 10% from the measured ones, and within 25% four times in five, though small ones can be far off."}, "notes": ["The gradients are for atoms at rest. Vzz is the tensor's principal value of largest size. A coupling is the size of eQVzz/h, for the isotope's tabulated quadrupole moment Q (Stone, IAEA, INDC(NDS)-0833, 2021).", "Spin–orbit coupling is left out, which can move the gradients at and beside Sb. In our tests it moved some heavy elements' by next to nothing, and Bi's in Bi₂Se₃ by over half.", "The remaining notes are on the crystal's structure and ground state.", "The gap in r²SCAN is typically 20 to 30% too narrow, by our tests."], "caution": "Some of these results are doubtful; see the notes after them.", "values": {"sites": {"Na": {"Vzz_1e21_V_per_m2": 0.23, "asymmetry": 0.81, "isotope": "23Na", "quadrupole_coupling_size_MHz": 0.584, "highest_NQR_line_MHz": 0.322}, "Sb": {"Vzz_1e21_V_per_m2": -24.5, "asymmetry": 0.8, "Vzz_axis": "along b", "isotope": "121Sb", "quadrupole_coupling_size_MHz": 321, "highest_NQR_line_MHz": 87.7}, "S": {"Vzz_1e21_V_per_m2": 11.3, "asymmetry": 0.87, "isotope": "33S", "quadrupole_coupling_size_MHz": 18.9, "highest_NQR_line_MHz": 10.6}}}, "structure": {"cell": {"a": 8.285, "b": 8.328, "c": 6.863, "beta": 124.58}, "sites": [["Na", "4e", 0, 0.1343, 0.25], ["Sb", "4e", 0, 0.6015, 0.25], ["S", "8f", 0.2213, 0.4114, 0.2407]], "relaxed_in": "r²SCAN", "starting_structure": "a measured one from the Crystallography Open Database"}, "ground_state": {"method": "r²SCAN", "program": "dft", "energy_above_hull_meV_per_atom": 0, "magnetic_order": "none"}, "notes_on_the_results": {"notes": ["By Löwdin's projections, Sb's p orbital along the axis of Vzz holds 0.96 electrons, and the two across it 0.74 each on average. These counts move charge from anions to cations, so they compare only between sites with like neighbours, and to about 0.03 electron. In our tests such counts followed large changes of a gradient, but not always those of about 10%.", "Where the asymmetry is near 1, Vzz's sign and axis say little.", "The remaining notes are on the crystal's structure and ground state.", "The crystal's relaxation began in space group P-1 with 8 atoms in the primitive cell, and ended within 0.03 Å of the higher symmetry of space group C2/c."]}, "run_times": {"this_property": ["r²SCAN single point with electric field gradients (8 atoms, 240 k-points): 5 s on 16 vCPUs (AMD EPYC).", "r²SCAN single point (8 atoms, 240 k-points): 10 s on 16 vCPUs (AMD EPYC).", "Together these used 4.0 vCPU-minutes."]}}